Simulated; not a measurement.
{"formula": "Y3Ni7Pd2", "space_group": "R-3m", "property": "orbital make-up of the electronic states", "method": {"name": "r²SCAN, with Löwdin's projections of the states", "program": "our DFT code", "known_error": "In our tests on 61 crystals, our DFT code and VASP agreed within 0.05 eV on a centre and 1 point on a share nine times in ten, but another choice of orbitals often changes a share by 10 to 60% of itself, and typically moves a centre by 0.1 eV, or by 0.3 for an early metal's d and 0.7 for a metal's p."}, "notes": ["Our DFT code projects the states on free atoms' orbitals, made orthogonal by Löwdin's method, and our own script averages over energy, so counts and shares are approximate.", "A shell's centre is the mean energy of the middle 80% of its filled states, over all its element's atoms, and its marks are the means around their 10% and 90% points. Its count includes its share of the bonds, so a formally empty shell has one too.", "Energies are from the Fermi level, and states are counted down to −12 eV, or −17 for Y 4d. A shell may have gaps between its marks, so its centre is a mean and needn't be a level. Weight in a distant band can pull a mark far out, and the centre too.", "Densities of states are of both spins, and are converged to about 5%, except beside narrow peaks and in dips. Those at the Fermi level are averaged over about 0.1 eV, so beside a steep edge they take in its tail.", "The rest of the states lies in shells that aren't named, such as most elements' outer s, or in no orbital, as between the atoms. Most metals' empty p shells aren't projected on, so their neighbours' counts and shares take in part of that weight.", "The d shell of Y is wide enough to take in part of the neighbours' states, so its weight in the filled states and at the Fermi level can be too high."], "caution": "The crystal's structure or ground state is in some doubt; see the notes after the results.", "values": {"filled_shells": {"Y 4d": {"electrons_per_atom": 2.2, "centre_eV": -2.66, "lower_mark_eV": -4.8, "upper_mark_eV": -0.7}, "Ni 3d": {"electrons_per_atom": 8.9, "centre_eV": -1.82, "lower_mark_eV": -3.3, "upper_mark_eV": -0.6}, "Pd 4d": {"electrons_per_atom": 9.3, "centre_eV": -3.36, "lower_mark_eV": -4.7, "upper_mark_eV": -1.2}}, "states_at_the_fermi_level_per_eV_per_atom": 0.83, "mean_states_per_eV_per_atom_in_ranges_from_the_fermi_level": {"−1.5 to 0 eV": 1.72, "−0.3 to 0 eV": 0.79, "0 to 0.3 eV": 0.71, "0 to 1.5 eV": 0.59}, "shares_at_the_fermi_level_percent": {"Ni 3d": 61, "Y 4d": 16, "Pd 4d": 5, "the rest": 18}, "states_at_the_fermi_level_per_eV_per_atom_of_its_element": {"Y 4d": 0.53, "Ni 3d": 0.87, "Pd 4d": 0.26}}, "structure": {"cell": {"a": 5, "c": 24.905}, "sites": [["Y", "3a", 0, 0, 0], ["Y", "6c", 0, 0, 0.1393], ["Ni", "3b", 0, 0, 0.5], ["Ni", "18h", 0.1658, 0.8342, 0.2467], ["Pd", "6c", 0, 0, 0.3331]], "relaxed_in": "r²SCAN", "starting_structure": "a calculated one from the Alexandria database"}, "ground_state": {"method": "r²SCAN", "program": "our DFT code", "energy_above_hull_meV_per_atom": 57, "magnetic_order": "ferromagnetic", "kind_of_order_is_decided_in_this_method": false}, "notes_on_the_results": {"notes": ["Within 1.5 eV of the Fermi level the density of states, per eV and atom and averaged over about 0.1 eV, is highest (2.72) at −1.00 eV. Within 1.5 eV of the Fermi level it is lowest (0.36) at +0.40 eV.", "The remaining notes are on the crystal's structure and ground state.", "The magnetic order is undecided, since the lowest states are too close to rank with confidence. DFT often gives a metal weak moments that the real one lacks, so this one's may not be real."]}, "run_times": {"this_property": ["Our DFT code, r²SCAN single point with density of states (12 atoms, 8×8×8 k-mesh, 16×16×16 k-mesh for the density of states, spin-polarised): 2.6 min on 16 vCPUs (AMD EPYC)."]}}